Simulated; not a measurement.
{"formula": "Hg3In2Se6", "space_group": "R3", "property": "electric field gradients and quadrupole couplings", "method": {"name": "r²SCAN+rVV10", "program": "dft", "known_error": "These runs use's own PAW data, which differ from the ground state's."}, "notes": ["The gradients are for atoms at rest. Vzz is the tensor's principal value of largest size. A coupling is the size of eQVzz/h, for the isotope's tabulated quadrupole moment Q (Stone, IAEA, INDC(NDS)-0833, 2021). A site's number counts its element's sites in the structure's order.", "Spin–orbit coupling is left out, which can move the gradients at and beside Hg and In. In our tests it moved some heavy elements' by next to nothing, and Bi's in Bi₂Se₃ by over half.", "We haven't compared a gradient at Hg with measurement, so the known error doesn't cover it.", "The remaining notes are on the crystal's structure and ground state.", "With spin–orbit coupling a gap in r²SCAN+rVV10 is usually too narrow, so it needn't be nearer the real one than the gap without."], "caution": "The crystal's structure or ground state is in some doubt; see the notes after the results.", "values": {"sites": {"Hg": {"Vzz_1e21_V_per_m2": -19.4, "asymmetry": 0.38, "Vzz_axis": "at 13° to its shortest bond (to Se)", "isotope": "201Hg", "quadrupole_coupling_size_MHz": 181, "highest_NQR_line_MHz": 92.8}, "In1": {"Vzz_1e21_V_per_m2": -0.48, "asymmetry": 0.0, "isotope": "115In", "quadrupole_coupling_size_MHz": 8.92, "highest_NQR_line_MHz": 1.49}, "In2": {"Vzz_1e21_V_per_m2": -1.19, "asymmetry": 0.0, "isotope": "115In", "quadrupole_coupling_size_MHz": 22.2, "highest_NQR_line_MHz": 3.7}, "Se1": {"Vzz_1e21_V_per_m2": 9.6, "asymmetry": 0.0}, "Se2": {"Vzz_1e21_V_per_m2": 11.4, "asymmetry": 0.0}, "Se3": {"Vzz_1e21_V_per_m2": -0.136, "asymmetry": 0.0}, "Se4": {"Vzz_1e21_V_per_m2": -14.7, "asymmetry": 0.42}}}, "structure": {"cell": {"a": 7.307, "c": 20.581}, "sites": [["Hg", "9b", 0.0032, 0.297, 0], ["In", "3a", 0, 0, 0.1659], ["In", "3a", 0, 0, 0.4978], ["Se", "3a", 0, 0, 0.2917], ["Se", "3a", 0, 0, 0.624], ["Se", "3a", 0, 0, 0.9318], ["Se", "9b", 0.0016, 0.3164, 0.7936]], "relaxed_in": "r²SCAN+rVV10", "starting_structure": "a calculated one, made by putting other elements into a structure from the Materials Project or the Crystallography Open Database and relaxing it with the learned potential PET-OMat"}, "ground_state": {"method": "r²SCAN+rVV10", "program": "dft", "energy_above_hull_meV_per_atom": 22, "magnetic_order": "none"}, "notes_on_the_results": {"notes": ["The remaining notes are on the crystal's structure and ground state.", "In r²SCAN+rVV10, a gap as narrow as this crystal's is often half the real one, or less."]}, "run_times": {"this_property": ["r²SCAN+rVV10 single point with electric field gradients (11 atoms, 5×5×5 k-mesh): 66 s on 4 vCPUs (Intel Xeon)."]}}